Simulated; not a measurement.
{"formula": "MgPd14Sb", "space_group": "P4/mmm", "property": "orbital make-up of the electronic states", "method": {"name": "r²SCAN, with Löwdin's projections of the states", "program": "our DFT code", "known_error": "In our tests on 61 crystals, our DFT code and VASP agreed within 0.05 eV on a centre and 1 point on a share nine times in ten, but another choice of orbitals often changes a share by 10 to 60% of itself, and typically moves a centre by 0.1 eV, or by 0.3 for an early metal's d and 0.7 for a metal's p."}, "notes": ["Our DFT code projects the states on free atoms' orbitals, made orthogonal by Löwdin's method, and our own script averages over energy, so counts and shares are approximate.", "A shell's centre is the mean energy of the middle 80% of its filled states, over all its element's atoms, and its marks are the means around their 10% and 90% points. Its count includes its share of the bonds, so a formally empty shell has one too.", "Energies are from the Fermi level, and states are counted down to −12 eV, or −17 for Sb 5s and Sb 5p. A shell may have gaps between its marks, so its centre is a mean and needn't be a level. Weight in a distant band can pull a mark far out, and the centre too.", "Densities of states are of both spins, and are converged to about 5%, except beside narrow peaks and in dips. Those at the Fermi level are averaged over about 0.1 eV, so beside a steep edge they take in its tail.", "The rest of the states lies in shells that aren't named, such as most elements' outer s, or in no orbital, as between the atoms. Most metals' empty p shells aren't projected on, so their neighbours' counts and shares take in part of that weight.", "These states are calculated without spin–orbit coupling, which would split Sb 5p."], "values": {"filled_shells": {"Pd 4d": {"electrons_per_atom": 9.3, "centre_eV": -2.53, "lower_mark_eV": -4.5, "upper_mark_eV": -0.6}, "Sb 5s": {"electrons_per_atom": 1.5, "centre_eV": -10.41, "lower_mark_eV": -11.3, "upper_mark_eV": -2.8}, "Sb 5p": {"electrons_per_atom": 3.1, "centre_eV": -4.98, "lower_mark_eV": -6.3, "upper_mark_eV": -1.6}}, "states_at_the_fermi_level_per_eV_per_atom": 1.04, "mean_states_per_eV_per_atom_in_ranges_from_the_fermi_level": {"−1.5 to 0 eV": 1.63, "−0.3 to 0 eV": 1.53, "0 to 0.3 eV": 0.68, "0 to 1.5 eV": 0.38}, "shares_at_the_fermi_level_percent": {"Pd 4d": 90, "Sb 5p": 2, "Sb 5s": 1, "the rest": 8}, "states_at_the_fermi_level_per_eV_per_atom_of_its_element": {"Pd 4d": 1.07, "Sb 5s": 0.098, "Sb 5p": 0.33}}, "structure": {"cell": {"a": 5.603, "c": 7.775}, "sites": [["Mg", "1a", 0, 0, 0], ["Pd", "1b", 0, 0, 0.5], ["Pd", "1d", 0.5, 0.5, 0.5], ["Pd", "2e", 0, 0.5, 0.5], ["Pd", "2f", 0, 0.5, 0], ["Pd", "8r", 0.2496, 0.2496, 0.2495], ["Sb", "1c", 0.5, 0.5, 0]], "relaxed_in": "r²SCAN", "starting_structure": "a calculated one from the Alexandria database"}, "ground_state": {"method": "r²SCAN", "program": "our DFT code", "energy_above_hull_meV_per_atom": 13, "magnetic_order": "none"}, "notes_on_the_results": {"notes": ["Within 1.5 eV of the Fermi level the density of states, per eV and atom and averaged over about 0.1 eV, is highest (2.16) at the lower end of that range. Within 1.5 eV of the Fermi level it is lowest (0.21) at +1.45 eV."]}, "run_times": {"this_property": ["Our DFT code, r²SCAN single point with density of states (16 atoms, 245 k-points, 1,296-point k-mesh for the density of states): 30 s on 16 vCPUs (AMD EPYC)."]}}